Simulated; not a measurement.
{"formula": "C14H15FO3S", "space_group": "P-1", "property": "electric field gradients and quadrupole couplings", "method": {"name": "r²SCAN+rVV10", "program": "dft", "known_error": "In our tests on 74 crystals, 83 quadrupole couplings of various elements lay typically 10% from the measured ones, and within 25% four times in five, though small ones can be far off."}, "notes": ["The gradients are for atoms at rest. Vzz is the tensor's principal value of largest size. A coupling is the size of eQVzz/h, for the isotope's tabulated quadrupole moment Q (Stone, IAEA, INDC(NDS)-0833, 2021). A site's number counts its element's sites in the structure's order.", "Our tests had no ²H. Where water or a CH₃, NH₃ or NH₄ group turns, a measured coupling is an average, and can be far smaller.", "The remaining notes are on the crystal's structure and ground state.", "In a crystal of molecules, the gap in r²SCAN+rVV10 was typically 35 to 45% narrower than by G₀W₀ in our tests."], "caution": "Some of these results are doubtful; see the notes after them.", "structure": {"cell": {"a": 8.215, "b": 9.19, "c": 9.514, "alpha": 91.39, "beta": 91.51, "gamma": 114.31}, "sites": [["C", "2i", 0.0211, 0.1006, 0.1914], ["C", "2i", 0.0105, 0.0652, 0.826], ["C", "2i", 0.0389, 0.6557, 0.1344], ["C", "2i", 0.1282, 0.3453, 0.8416], ["C", "2i", 0.1561, 0.9351, 0.1462], ["C", "2i", 0.1337, 0.814, 0.5805], ["C", "2i", 0.1601, 0.2105, 0.8207], ["C", "2i", 0.1892, 0.7997, 0.1268], ["C", "2i", 0.1988, 0.1856, 0.1712], ["C", "2i", 0.2268, 0.9823, 0.529], ["C", "2i", 0.2283, 0.7091, 0.5378], ["C", "2i", 0.3094, 0.359, 0.1775], ["C", "2i", 0.3715, 0.8102, 0.0983], ["C", "2i", 0.3902, 0.4215, 0.3228], ["H", "2i", -0.0059, 0.76, 0.5415], ["H", "2i", 0.0481, 0.5419, 0.1218], ["H", "2i", 0.1578, 0.0569, 0.5581], ["H", "2i", 0.1594, 0.5872, 0.5731], ["H", "2i", 0.2281, 0.4222, 0.146], ["H", "2i", 0.2319, 0.9795, 0.4143], ["H", "2i", 0.2342, 0.7047, 0.4232], ["H", "2i", 0.2924, 0.2182, 0.8012], ["H", "2i", 0.3641, 0.0392, 0.5726], ["H", "2i", 0.4062, 0.8459, -0.0094], ["H", "2i", 0.3653, 0.7584, 0.582], ["H", "2i", 0.3783, 0.6955, 0.1118], ["H", "2i", 0.4192, 0.3906, 0.1054], ["H", "2i", 0.4733, 0.8997, 0.1682], ["H", "2i", 0.4728, 0.3882, 0.5677], ["O", "2i", 0.2839, 0.0889, 0.1439], ["O", "2i", 0.3798, 0.3323, 0.4193], ["O", "2i", 0.4698, 0.5774, 0.3342], ["S", "2i", 0.1282, 0.8131, 0.7743], ["F", "2i", 0.2684, 0.491, 0.8405]], "relaxed_in": "r²SCAN+rVV10", "starting_structure": "a measured one from the Crystallography Open Database"}, "values": {"sites": {"C1": {"Vzz_1e21_V_per_m2": -1.12, "asymmetry": 0.86}, "C2": {"Vzz_1e21_V_per_m2": 2.14, "asymmetry": 0.29}, "C3": {"Vzz_1e21_V_per_m2": 1.65, "asymmetry": 0.2}, "C4": {"Vzz_1e21_V_per_m2": 4.31, "asymmetry": 0.97}, "C5": {"Vzz_1e21_V_per_m2": 3.25, "asymmetry": 0.97}, "C6": {"Vzz_1e21_V_per_m2": 2.66, "asymmetry": 0.2}, "C7": {"Vzz_1e21_V_per_m2": 1.64, "asymmetry": 0.2}, "C8": {"Vzz_1e21_V_per_m2": 2.57, "asymmetry": 0.14}, "C9": {"Vzz_1e21_V_per_m2": -3.14, "asymmetry": 0.73}, "C10": {"Vzz_1e21_V_per_m2": 0.74, "asymmetry": 0.21}, "C11": {"Vzz_1e21_V_per_m2": 0.79, "asymmetry": 0.09}, "C12": {"Vzz_1e21_V_per_m2": 0.98, "asymmetry": 0.81}, "C13": {"Vzz_1e21_V_per_m2": 1.05, "asymmetry": 0.15}, "C14": {"Vzz_1e21_V_per_m2": 3.98, "asymmetry": 0.72}, "H1": {"Vzz_1e21_V_per_m2": 2.69, "asymmetry": 0.01, "isotope": "2H", "quadrupole_coupling_size_MHz": 0.186, "highest_NQR_line_MHz": 0.14}, "H2": {"Vzz_1e21_V_per_m2": 2.89, "asymmetry": 0.08, "isotope": "2H", "quadrupole_coupling_size_MHz": 0.2, "highest_NQR_line_MHz": 0.154}, "H3": {"Vzz_1e21_V_per_m2": 2.82, "asymmetry": 0.02, "isotope": "2H", "quadrupole_coupling_size_MHz": 0.195, "highest_NQR_line_MHz": 0.147}, "H4": {"Vzz_1e21_V_per_m2": 2.79, "asymmetry": 0.03, "isotope": "2H", "quadrupole_coupling_size_MHz": 0.193, "highest_NQR_line_MHz": 0.146}, "H5": {"Vzz_1e21_V_per_m2": 2.77, "asymmetry": 0.05, "isotope": "2H", "quadrupole_coupling_size_MHz": 0.191, "highest_NQR_line_MHz": 0.146}, "H6": {"Vzz_1e21_V_per_m2": 2.8, "asymmetry": 0.02, "isotope": "2H", "quadrupole_coupling_size_MHz": 0.194, "highest_NQR_line_MHz": 0.146}, "H7": {"Vzz_1e21_V_per_m2": 2.78, "asymmetry": 0.03, "isotope": "2H", "quadrupole_coupling_size_MHz": 0.192, "highest_NQR_line_MHz": 0.145}, "H8": {"Vzz_1e21_V_per_m2": 2.91, "asymmetry": 0.06, "isotope": "2H", "quadrupole_coupling_size_MHz": 0.201, "highest_NQR_line_MHz": 0.154}, "H9": {"Vzz_1e21_V_per_m2": 2.79, "asymmetry": 0.03, "isotope": "2H", "quadrupole_coupling_size_MHz": 0.193, "highest_NQR_line_MHz": 0.146}, "H10": {"Vzz_1e21_V_per_m2": 2.75, "asymmetry": 0.02, "isotope": "2H", "quadrupole_coupling_size_MHz": 0.19, "highest_NQR_line_MHz": 0.144}, "H11": {"Vzz_1e21_V_per_m2": 2.74, "asymmetry": 0.03, "isotope": "2H", "quadrupole_coupling_size_MHz": 0.19, "highest_NQR_line_MHz": 0.144}, "H12": {"Vzz_1e21_V_per_m2": 2.87, "asymmetry": 0.05, "isotope": "2H", "quadrupole_coupling_size_MHz": 0.198, "highest_NQR_line_MHz": 0.151}, "H13": {"Vzz_1e21_V_per_m2": 2.71, "asymmetry": 0.04, "isotope": "2H", "quadrupole_coupling_size_MHz": 0.187, "highest_NQR_line_MHz": 0.142}, "H14": {"Vzz_1e21_V_per_m2": 2.75, "asymmetry": 0.04, "isotope": "2H", "quadrupole_coupling_size_MHz": 0.19, "highest_NQR_line_MHz": 0.144}, "H15": {"Vzz_1e21_V_per_m2": 2.18, "asymmetry": 0.16, "isotope": "2H", "quadrupole_coupling_size_MHz": 0.151, "highest_NQR_line_MHz": 0.119}, "O1": {"Vzz_1e21_V_per_m2": 14.0, "asymmetry": 0.33, "Vzz_axis": "at 36° to its shortest bond (to C)", "isotope": "17O", "quadrupole_coupling_size_MHz": 8.64, "highest_NQR_line_MHz": 2.54}, "O2": {"Vzz_1e21_V_per_m2": -13.4, "asymmetry": 0.29, "Vzz_axis": "at 86° to its shortest bond (to C)", "isotope": "17O", "quadrupole_coupling_size_MHz": 8.3, "highest_NQR_line_MHz": 2.45}, "O3": {"Vzz_1e21_V_per_m2": 12.3, "asymmetry": 0.17, "Vzz_axis": "at 47° to the line to its nearest atom, an H", "isotope": "17O", "quadrupole_coupling_size_MHz": 7.6, "highest_NQR_line_MHz": 2.27}, "S": {"Vzz_1e21_V_per_m2": -26.2, "asymmetry": 0.65, "isotope": "33S", "quadrupole_coupling_size_MHz": 44.0, "highest_NQR_line_MHz": 23.5}, "F": {"Vzz_1e21_V_per_m2": 27.4, "asymmetry": 0.17}}}, "ground_state": {"method": "r²SCAN+rVV10", "program": "dft", "energy_above_hull_meV_per_atom": 172, "magnetic_order": "none"}, "notes_on_the_results": {"notes": ["By Löwdin's projections, O1's p orbital along the axis of Vzz holds 1.28 electrons, and the two across it 1.68 each on average; O2's p orbital along the axis of Vzz holds 1.80 electrons, and the two across it 1.49 each on average; O3's p orbital along the axis of Vzz holds 1.37 electrons, and the two across it 1.73 each on average. These counts move charge from anions to cations, so they compare only between sites with like neighbours, and to about 0.03 electron. In our tests such counts followed large changes of a gradient, but not always those of about 10%.", "Where the asymmetry is near 1, Vzz's sign and axis say little.", "The remaining notes are on the crystal's structure and ground state.", "Its volume ends 6% smaller than in the measured structure from which it began. The calculation leaves out thermal and zero-point expansion."]}, "run_times": {"this_property": ["r²SCAN+rVV10 single point with electric field gradients (68 atoms, 60 k-points): 27 s on 16 vCPUs (AMD EPYC).", "r²SCAN+rVV10 single point (68 atoms, 60 k-points): 39 s on 16 vCPUs (AMD EPYC).", "Together these used 18 vCPU-minutes."]}}